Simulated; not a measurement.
{"material": "amorphous Hf₇₀Nb₃₀ oxide", "nominal_atomic_percent": {"Hf": 22.22, "Nb": 9.52, "O": 68.25}, "how_its_cells_were_made": "The learned potential PET-MAD-S 1.6 cooled 6 melts of about 104 atoms (starting temperature 4000 to 4500 K) at 89 to 99 K/ps, with its pressure corrected to DFT's, to 45% of their starting temperature, and then to 300 K in a few ps. VASP, in r²SCAN+rVV10 without spin, then relaxed each glass's atoms and volume at 0 K. Springs kept the hot anions from pairing. So fast a quench leaves more disorder than a real glass has, and the composition may really crystallise or unmix.", "cell": "Number 1 of 6. One cell's values scatter about the glass's.", "atoms_in_the_cell": {"Hf": 22, "Nb": 10, "O": 69}, "structure": {"method": "A learned potential's quench, last relaxed in r²SCAN+rVV10 by our DFT code.", "cubic_cell_side_angstrom": 10.895, "positions_angstrom": {"Hf": [[2.08, 4.47, 9.2], [0.03, 8.37, 6.2], [4.41, 4.68, 7.12], [2.29, 6.68, 0.96], [9.88, 6.45, 2.89], [7.21, 4.96, 2.66], [3.54, 1.49, 6.75], [10.25, 4.28, 10.7], [1.58, 1.51, 0.24], [3.39, 8.8, 6.02], [5.72, 10.18, 7.91], [1.28, 8.66, 3.38], [1.3, 9.49, 9.32], [9.87, 0.22, 4.31], [0.39, 3.35, 2.74], [1.48, 5.32, 5.44], [8.69, 7.87, 9.43], [4.38, 6.52, 3.69], [4.63, 0.62, 10.4], [0.0, 2.22, 7.48], [9.77, 5.43, 7.48], [4.5, 7.56, 9.58]], "Nb": [[4.34, 4.05, 0.73], [6.57, 10.83, 2.83], [7.35, 2.09, 0.45], [6.99, 5.22, 9.28], [6.66, 7.76, 1.13], [8.96, 10.54, 7.3], [2.97, 0.4, 3.0], [3.93, 3.4, 4.09], [9.69, 10.07, 0.69], [7.6, 2.21, 8.17]], "O": [[8.45, 5.5, 3.99], [10.84, 2.61, 0.83], [1.55, 10.28, 2.21], [8.74, 0.81, 0.74], [4.38, 2.83, 2.35], [0.41, 5.27, 3.66], [1.87, 7.51, 5.2], [3.51, 5.56, 10.36], [10.59, 9.95, 7.95], [5.55, 4.61, 3.81], [2.57, 0.12, 9.75], [9.79, 1.09, 6.15], [2.94, 9.75, 4.21], [8.99, 3.48, 7.54], [4.6, 8.44, 7.75], [2.48, 8.01, 10.2], [1.65, 1.24, 7.06], [10.4, 8.62, 10.28], [4.74, 3.01, 5.86], [3.35, 3.28, 8.01], [5.43, 2.54, 10.88], [8.16, 6.63, 1.54], [6.22, 0.48, 1.05], [1.83, 1.95, 2.26], [0.56, 7.41, 1.76], [1.15, 5.08, 0.33], [7.35, 2.98, 2.05], [2.64, 5.62, 7.53], [4.8, 7.72, 0.71], [6.02, 4.97, 0.42], [8.07, 9.05, 0.24], [8.83, 5.82, 9.93], [4.93, 0.15, 3.47], [0.24, 0.02, 10.64], [10.34, 2.04, 3.72], [2.96, 3.05, 10.69], [9.87, 9.92, 2.49], [3.63, 5.23, 5.2], [7.88, 0.55, 3.95], [7.67, 9.37, 8.27], [5.21, 9.67, 9.83], [4.4, 10.56, 6.33], [1.8, 8.82, 7.44], [4.68, 0.98, 8.39], [2.94, 7.55, 2.7], [10.39, 7.88, 4.15], [6.9, 1.1, 9.56], [9.29, 1.23, 8.59], [9.77, 7.54, 7.82], [0.73, 2.8, 9.37], [0.18, 5.23, 8.95], [7.71, 5.87, 7.72], [0.5, 3.96, 6.61], [4.78, 7.72, 5.14], [6.28, 3.66, 8.2], [5.23, 5.87, 8.56], [7.16, 0.76, 7.0], [9.06, 9.53, 5.75], [6.84, 9.03, 2.56], [9.74, 4.64, 1.72], [3.52, 0.55, 1.14], [10.73, 6.31, 6.04], [3.19, 1.57, 4.59], [8.1, 3.41, 10.09], [0.55, 9.99, 4.92], [6.03, 6.68, 2.64], [2.06, 3.72, 4.16], [3.48, 5.19, 2.07], [6.7, 7.23, 9.97]]}}, "density": {"method": "The volume that VASP's r²SCAN+rVV10 gave after the learned potential's quench.", "known_error": "It was 4% from the measured density (root mean square) in 45 oxide glasses and dense films.", "g_per_cm3": 7.65}, "thermal_conductivity": {"method": "Calculated by the harmonic theory of Allen and Feldman, in r²SCAN+rVV10 without spin, by our plane-wave PAW DFT code. That relaxed the cell's atoms again at its volume, to 0.003 eV/Å, and found its force constants by perturbation theory, at 500 eV and Γ. They were interpolated to 4×4×4 wavevectors, with the long-ranged forces of the Born charges. A mode's diffusivity sums its couplings to the others by the heat flux, and we gave that sum's delta function a Gaussian's standard deviation of 1.1 meV, which is four spacings of the lower half of the modes. The modes have Bose–Einstein statistics, and the structure is frozen at every temperature. Anharmonicity, the long free paths of sound waves, any electrons' heat and a film's interfaces are left out.", "known_error": "It usually reads low, and it failed its check on films. For about 55 bulk oxide glasses at room temperature, it gave a median 0.8 of the measured value, and 0.65 to 1.1 for eight in ten. About a quarter of those were measured as diffusivities, which we multiplied by our own heat capacities. For 19 oxide and nitride films the median was 0.8 too, but that range was 0.5 to 1.6, and it predicted the changes between one laboratory's films no better than assuming none. In–Zn and In–Ga–Zn oxides read 0.45 to 0.75, and no oxide of Hf or Zr could be checked. Other temperatures are nearly unchecked, and the cold values can be much lower still, as Si₃N₄'s was at 100 K.", "at_300_k_w_per_m_k": 0.778, "along_x_y_and_z_at_300_k_w_per_m_k": [0.808, 0.81, 0.716], "by_temperature_w_per_m_k": {"100 K": 0.374, "150 K": 0.521, "200 K": 0.634, "250 K": 0.718, "300 K": 0.778, "400 K": 0.856, "500 K": 0.899, "600 K": 0.926}}, "dielectric_response": {"method": "Perturbation theory in r²SCAN+rVV10 by our DFT code, on a shifted 2×2×2 mesh, with the ions' part from the harmonic modes at Γ. One soft mode can dominate that part in a cell.", "known_error": "These weren't themselves checked against measurements. In 356 oxide cells both constants were a median 2% above those of a method in VASP, whose static constant erred by about 25% against measured oxides. That one was 1.6 to 1.8 times too high for five of nine films with much La or Zr, and only 0.4 to 0.6 of the four highest measured constants, those of Nb₂O₅, SrTa₂O₆, LaLuO₃ and a bismuth borate.", "electronic_dielectric_constant": 4.5, "static_dielectric_constant": 19.2, "mean_born_charges_e": {"Hf": 5.06, "Nb": 5.83, "O": -2.46}}, "run_times": ["r²SCAN+rVV10 relaxation, perturbation theory with a field and Allen–Feldman sums in our DFT code (101 atoms): 974 s on 16 vCPUs (Intel Xeon)."]}